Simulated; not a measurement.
{"formula": "GaAlSb2", "space_group": "R3m", "property": "self-trapping of a carrier as a small polaron", "of": {"carrier": "electron"}, "method": {"name": "r²SCAN+rVV10 supercell at one k-point, searched from several distortions in PBEsol, with the carrier's self-interaction avoided by taking its energy from an orbital of the distorted, neutral cell and its forces from a run with a twentieth of it", "program": "VASP 6.6.1, with our DFT code for the permittivities", "known_error": "In 34 cases in oxides and halides, of which only three were free holes, it agreed with measurement on whether a carrier traps itself."}, "notes": ["A starting distortion around a single atom was calculated for Ga, and for no other element.", "The values leave out spin–orbit coupling.", "The remaining notes are on the crystal's structure and ground state.", "Without spin–orbit coupling, a narrow gap in r²SCAN+rVV10 of a compound of Sb, Te, Hg or Tl can be too wide as well as too narrow.", "With spin–orbit coupling a gap in r²SCAN+rVV10 is usually too narrow, so it needn't be nearer the real one than the gap without."], "values": {"trapping_energy_eV": 0.0}, "structure": {"cell": {"a": 4.338, "c": 21.234}, "sites": [["Ga", "3a", 0, 0, 0], ["Al", "3a", 0, 0, 0.4997], ["Sb", "3a", 0, 0, 0.1246], ["Sb", "3a", 0, 0, 0.6253]], "relaxed_in": "r²SCAN+rVV10", "starting_structure": "a calculated one from the Materials Project"}, "ground_state": {"method": "r²SCAN+rVV10", "program": "our DFT code", "energy_above_hull_meV_per_atom": 3, "magnetic_order": "none"}, "notes_on_the_results": {"notes": ["The supercell has 48 atoms, and its images lie 11.5 Å apart. In that cell, at one mean-value k-point, away from Γ, VASP relaxed one starting distortion with PBEsol, in which it never bound the electron, and then that one with r²SCAN+rVV10. In r²SCAN+rVV10, at that k-point, the undistorted cell's lowest empty orbital is 49% on Ga, 44% on Sb and 7% on Al, counting only what lies within spheres about the atoms, which would miss much of it if it is s-like.", "No self-trapped electron was found. From the likeliest starting structure it spread too far to count as localised in both functionals, even when the forces that it exerts on the atoms were artificially increased. So the trapping energy is given as 0. A large polaron, wider than the cell, isn't ruled out."]}, "run_times": {"this_property": ["Our DFT code, r²SCAN single point, 2 runs (4 atoms): 5 s (108 k-points) and 8 s (392 k-points) on 4 vCPUs (AMD EPYC).", "Our DFT code, r²SCAN single point with band energies, 3 runs (4 atoms, 196 k-points): from 7 s (bands at 11 k-points) to 12 s (bands at 98 k-points) on 4 vCPUs (AMD EPYC), summing to 26 s.", "Our DFT code, r²SCAN DFPT Γ-point phonons, permittivity and Born charges with their ground state (4 atoms, 392 k-points, further k-points of its own for the field's response): 2.6 min on 4 vCPUs (Intel Xeon 6975P-C)."]}}